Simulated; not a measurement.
{"formula": "V3NiP2", "space_group": "Pmc2_1", "property": "orbital make-up of the electronic states", "method": {"name": "r²SCAN, with Löwdin's projections of the states", "program": "our DFT code", "known_error": "In our tests on 61 crystals, our DFT code and VASP agreed within 0.05 eV on a centre and 1 point on a share nine times in ten, but another choice of orbitals often changes a share by 10 to 60% of itself, and typically moves a centre by 0.1 eV, or by 0.3 for an early metal's d and 0.7 for a metal's p."}, "notes": ["Our DFT code projects the states on free atoms' orbitals, made orthogonal by Löwdin's method, and our own script averages over energy, so counts and shares are approximate.", "A shell's centre is the mean energy of the middle 80% of its filled states, over all its element's atoms, and its marks are the means around their 10% and 90% points. Its count includes its share of the bonds, so a formally empty shell has one too.", "Energies are from the Fermi level, and states are counted down to −12 eV, or −17 for V 3d and P 3p. A shell may have gaps between its marks, so its centre is a mean and needn't be a level. Weight in a distant band can pull a mark far out, and the centre too.", "Densities of states are of both spins, and are converged to about 5%, except beside narrow peaks and in dips. Those at the Fermi level are averaged over about 0.1 eV, so beside a steep edge they take in its tail.", "The rest of the states lies in shells that aren't named, such as most elements' outer s, or in no orbital, as between the atoms. Most metals' empty p shells aren't projected on, so their neighbours' counts and shares take in part of that weight.", "The remaining notes are on the crystal's structure and ground state.", "r²SCAN can give a metal moments that are too large, or that the real one lacks, and can choose the wrong order."], "structure": {"cell": {"a": 3.369, "b": 7.054, "c": 6.144}, "sites": [["V", "2a", 0, 0.073, 0], ["V", "2a", 0, 0.3073, 0.4037], ["V", "2b", 0.5, 0.4226, 0.0891], ["Ni", "2b", 0.5, 0.1915, 0.6925], ["P", "2a", 0, 0.3767, 0.7861], ["P", "2b", 0.5, 0.1079, 0.2867]], "relaxed_in": "r²SCAN", "starting_structure": "a guess, made by putting other elements into another crystal's structure, and relaxing or resizing it with learned potentials"}, "values": {"filled_shells": {"V 3d": {"electrons_per_atom": 4.1, "centre_eV": -2.26, "lower_mark_eV": -5.9, "upper_mark_eV": -0.4}, "Ni 3d": {"electrons_per_atom": 8.8, "centre_eV": -2.9, "lower_mark_eV": -5.1, "upper_mark_eV": -1.2}, "P 3p": {"electrons_per_atom": 3.8, "centre_eV": -5.38, "lower_mark_eV": -7.2, "upper_mark_eV": -2.9}}, "states_at_the_fermi_level_per_eV_per_atom": 0.62, "mean_states_per_eV_per_atom_in_ranges_from_the_fermi_level": {"−1.5 to 0 eV": 0.72, "−0.3 to 0 eV": 0.54, "0 to 0.3 eV": 0.68, "0 to 1.5 eV": 1.05}, "shares_at_the_fermi_level_percent": {"V 3d": 82, "Ni 3d": 9, "P 3p": 4, "the rest": 5}, "states_at_the_fermi_level_per_eV_per_atom_of_its_element": {"V 3d": 1.01, "Ni 3d": 0.33, "P 3p": 0.074}}, "ground_state": {"method": "r²SCAN", "program": "our DFT code", "energy_above_hull_meV_per_atom": 53, "magnetic_order": "antiferromagnetic"}, "notes_on_the_results": {"notes": ["Within 1.5 eV of the Fermi level the density of states, per eV and atom and averaged over about 0.1 eV, is highest (1.39) at +1.35 eV. Within 1.5 eV of the Fermi level it is lowest (0.51) at −0.20 eV.", "The remaining notes are on the crystal's structure and ground state.", "Another structure of this formula, one from the Materials Project in space group Pm, lies 36 meV per atom below the crystal."]}, "run_times": {"this_property": ["Our DFT code, r²SCAN single point with density of states (24 atoms, 6×6×6 k-mesh, 11×11×11 k-mesh for the density of states, spin-polarised): 2.6 min on 16 vCPUs (AMD EPYC)."]}}